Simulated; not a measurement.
{"formula": "Ca2Cu", "space_group": "C2/m", "property": "orbital make-up of the electronic states", "method": {"name": "r²SCAN, with Löwdin's projections of the states", "program": "our DFT code", "known_error": "In our tests on 61 crystals, our DFT code and VASP agreed within 0.05 eV on a centre and 1 point on a share nine times in ten, but another choice of orbitals often changes a share by 10 to 60% of itself, and typically moves a centre by 0.1 eV, or by 0.3 for an early metal's d and 0.7 for a metal's p."}, "notes": ["Our DFT code projects the states on free atoms' orbitals, made orthogonal by Löwdin's method, and our own script averages over energy, so counts and shares are approximate.", "A shell's centre is the mean energy of the middle 80% of its filled states, over all its element's atoms, and its marks are the means around their 10% and 90% points. Its count includes its share of the bonds, so a formally empty shell has one too.", "Energies are from the Fermi level, and states are counted down to −12 eV. A shell may have gaps between its marks, so its centre is a mean and needn't be a level. Weight in a distant band can pull a mark far out, and the centre too.", "Densities of states are of both spins, and are converged to about 5%, except beside narrow peaks and in dips. Those at the Fermi level are averaged over about 0.1 eV, so beside a steep edge they take in its tail.", "The empty d shell of Ca is projected on for the shares, and not for the counts.", "The d shell of Ca is wide enough to take in part of the neighbours' states, so its weight at the Fermi level can be too high."], "caution": "Some of these results are doubtful; see the notes after them.", "structure": {"cell": {"a": 14.836, "b": 4.149, "c": 6.061, "beta": 101.02}, "sites": [["Ca", "4i", 0.0856, 0, 0.2908], ["Ca", "4i", 0.341, 0, 0.1783], ["Cu", "4i", 0.2651, 0, 0.6109]], "relaxed_in": "r²SCAN", "starting_structure": "a calculated one from the Open Quantum Materials Database"}, "values": {"filled_shells": {"Cu 3d": {"electrons_per_atom": 9.9, "centre_eV": -3.11, "lower_mark_eV": -3.6, "upper_mark_eV": -2.4}}, "states_at_the_fermi_level_per_eV_per_atom": 0.75, "mean_states_per_eV_per_atom_in_ranges_from_the_fermi_level": {"−1.5 to 0 eV": 0.51, "−0.3 to 0 eV": 0.67, "0 to 0.3 eV": 0.84, "0 to 1.5 eV": 1.07}, "shares_at_the_fermi_level_percent": {"Ca 3d": 55, "Cu 3d": 2, "the rest": 43}, "states_at_the_fermi_level_per_eV_per_atom_of_its_element": {"Ca 3d": 0.62, "Cu 3d": 0.056}}, "ground_state": {"method": "r²SCAN", "program": "our DFT code", "energy_above_hull_meV_per_atom": 0, "magnetic_order": "none"}, "notes_on_the_results": {"notes": ["Within 1.5 eV of the Fermi level the density of states, per eV and atom and averaged over about 0.1 eV, is highest (1.29) at +1.25 eV. Within 1.5 eV of the Fermi level it is lowest (0.41) at −1.30 eV.", "The rest of the states lies in shells that aren't named, such as most elements' outer s, or in no orbital, as between the atoms. At the Fermi level it is so large that the named shells are a poor description. Most metals' empty p shells aren't projected on, so their neighbours' counts and shares take in part of that weight."]}, "run_times": {"this_property": ["Our DFT code, r²SCAN single point with density of states, 2 runs (6 atoms, 486 k-points, 3,179-point k-mesh for the density of states): 38 to 40 s each on 16 vCPUs (AMD EPYC).", "Of these, the runs added for the analysis of the shells (methods run: r²SCAN) used 11 vCPU-minutes.", "Of these, the runs added for the analysis of the Fermi level (methods run: r²SCAN) used 10 vCPU-minutes.", "A calculation may also rest on runs that weren't added for it."]}}